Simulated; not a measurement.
{"formula": "Fe2Pd6B", "space_group": "Fm-3m", "property": "altermagnetism and spin splitting", "method": {"name": "r²SCAN", "program": "dft", "known_error": "Its classing of a given order agreed with a second analysis for all 137 antiferromagnets in our tests, so it is as sure as the calculated order and structure."}, "notes": ["The remaining notes are on the crystal's structure and ground state.", "r²SCAN puts the magnetic metals Cr, Fe and Co too low in energy beside many of their compounds, so one that has been made can seem unstable, most of all where that element is among its competing phases.", "r²SCAN can give a metal moments that are too large, or that the real one lacks, and can choose the wrong order."], "caution": "The crystal's structure or ground state is in some doubt; see the notes after the results.", "values": {"is_altermagnet": false, "largest_spin_moment_within_a_sphere_μB": 3.59}, "structure": {"cell": {"a": 7.951}, "sites": [["Fe", "8c", 0.25, 0.25, 0.25], ["Pd", "24e", 0.2564, 0, 0], ["B", "4a", 0, 0, 0]], "relaxed_in": "r²SCAN", "starting_structure": "a calculated one from the Alexandria database"}, "ground_state": {"method": "r²SCAN", "program": "dft", "energy_above_hull_meV_per_atom": 33, "magnetic_order": "antiferromagnetic"}, "notes_on_the_results": {"notes": ["In the calculated order, spins are opposed in 1/3 of the Fe–Fe pairs at 3.98 Å and in 2/3 at 5.62 Å. The real crystal's pattern can be another.", "It isn't an altermagnet, since a translation takes one spin's atoms to the other's, which makes the two spins' bands the same at every k-point. None of the orders that were searched is one.", "The remaining notes are on the crystal's structure and ground state.", "In its magnetic order, a distortion strains the crystal by up to 0.9% and shifts atoms by up to 0.01 Å, which is averaged out in the structure that is given."]}}